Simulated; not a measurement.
{"formula": "Sr2LaInSe5", "space_group": "Cmc2_1", "property": "band gap", "method": {"name": "HSE06, without phonons or spin–orbit coupling, but for the values that name the coupling", "program": "dft", "known_error": "In our tests on 150 semiconductors to which it gave 1 to 4 eV, HSE06 missed the measured gap by 0.3 eV on average, and was up to about 1 eV too narrow in ionic ones."}, "notes": ["In our tests on 16 gaps under 4 eV, HSE06 with the coupling was 0.2 eV narrower than measured on average, and it can be 1 eV narrower in an ionic crystal."], "values": {"band_gap_eV": 2.14, "gap_type": "direct", "valence_top_at": "Γ", "conduction_bottom_at": "Γ", "least_direct_gap_eV": 2.14, "band_gap_with_spin_orbit_eV": 2.05}, "structure": {"cell": {"a": 4.26, "b": 18.636, "c": 12.938}, "sites": [["Sr", "4a", 0, 0.1127, 0], ["Sr", "4a", 0, 0.1277, 0.3663], ["La", "4a", 0, 0.2123, 0.664], ["In", "4a", 0, 0.4541, 0.2388], ["Se", "4a", 0, 0.0463, 0.6223], ["Se", "4a", 0, 0.2888, 0.0062], ["Se", "4a", 0, 0.3193, 0.3234], ["Se", "4a", 0, 0.3677, 0.6802], ["Se", "4a", 0, 0.4933, 0.9181]], "relaxed_in": "r²SCAN+rVV10", "starting_structure": "a calculated one from the Alexandria database"}, "ground_state": {"method": "r²SCAN+rVV10", "program": "dft", "energy_above_hull_meV_per_atom": 39, "band_gap_eV": 1.71, "magnetic_order": "none"}, "notes_on_the_results": {"notes": ["The gap with spin–orbit coupling is HSE06's, less the 0.09 eV that the coupling takes from the gap in r²SCAN on this structure."]}, "run_times": {"this_property": ["HSE06 single point with band energies (18 atoms, 20 k-points, bands at 3 k-points): 48 s on 16 vCPUs (AMD EPYC).", "r²SCAN single point, 2 runs (18 atoms): 19 s (20 k-points) and 49 s (80 k-points) on 4 vCPUs (AMD EPYC).", "r²SCAN single point with band energies (18 atoms, 20 k-points, bands at 48 k-points): 24 s on 16 vCPUs (AMD EPYC).", "r²SCAN single point with band energies, 5 runs (18 atoms, 20 k-points): from 20 s (bands at 5 k-points) to 38 s (bands at 9 k-points) on 4 vCPUs (AMD EPYC), summing to 2.7 min.", "r²SCAN+SOC single point with band energies (18 atoms, 20 k-points, with a search for the band edges over many further k-points): 3.2 min on 16 vCPUs (AMD EPYC).", "Together these used 85 vCPU-minutes.", "Of these, the runs added for a study of the band edges with spin–orbit coupling (methods run: r²SCAN, r²SCAN+SOC) used 72 vCPU-minutes.", "A calculation may also rest on runs that weren't added for it."]}}